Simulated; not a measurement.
{"subject": "A step of wet etching: the Si–Cl bond of Si(OSiH₃)₃–Cl, attacked in water by F⁻, with 3 further water molecules", "context": "The cluster is a free molecule that stands for one site of SiO₂ with leftover Cl, with no lattice to hold it. The etchant is met in ammonium fluoride and buffered HF. Clusters and etchants are crossed systematically, so this needn't be a workable etch, and one step's rate isn't a film's etch rate.", "cluster_smiles": "[SiH3]O[Si:1](O[SiH3])(O[SiH3])[Cl:2]", "etchant_smiles": "[F-:3]", "numbered_atoms": "1 is the centre, 2 leaves it, and 3 or an atom like it attacks. Protons on N, O, S and halogens are free to move, so the names are of the starting forms.", "total_charge": -1, "method": {"search": "A learned potential (OrbMol-v2), with a correction for the solvent that we fitted to DFT, searched at random for the complexes, intermediates and saddles, with protons passing directly or by way of the other molecules. It kept only paths on which the named etchant breaks the named bond, though a water may bind the centre too, and which leave the cluster's other bonds whole. So an attack by another of the molecules, on another bond or on a capping group may be faster. Most of that search ran on a quicker network that we taught to copy the potential, which then refined the lowest. All structures are closed shells, so no path by way of radicals, or of the solid's own electrons and holes, was searched.", "structures_and_vibrations": "B3LYP-D4 in PySCF, in a C-PCM continuum of water with SMD's radii (but at least 2 Å for metals), then converged the lowest candidates, followed each saddle downhill to both its ends by relaxations in short steps, and gave the vibrations, by differences of its forces. Its basis is def2-SVP on H to F, and def2-TZVP on heavier atoms without the main groups' f functions, with diffuse functions on N, chalcogens and halogens. Every structure, vibration and energy here is from DFT or beyond. ", "energies": "Final energies are single points by PySCF, in the def2-TZVPD basis with density fitting, in SMD's continuum of water at 25 °C, with SMD18's radii for Br and I and at least 2 Å for each metal. Elements past Kr have def2's scalar-relativistic core potentials, and there is no other relativity, no spin–orbit coupling and no counterpoise correction. The second continuum is C-PCM, with 1.2 times the van der Waals radii (1.32 Å for H, and at least 2.4 Å for metals) and no surface tensions. The values in a vacuum are on the same structures. There most ions with two or more negative charges don't bind their last electrons, which only the basis holds in. CCSD(T) is a composite estimate of its basis limit in a vacuum, with ωB97M-V's solvation energy added: Hartree–Fock in quadruple zeta, MP2's correlation extrapolated from triple and quadruple zeta (both by PySCF), and Psi4's DLPNO-CCSD(T) less its local MP2 in triple zeta, with its normal cut-offs, but for a tight one on pairs and looser ones on triples. The bases are jun-cc-pV(n+d)Z for H, B to F and Al to Cl, cc-pwCVnZ for the d block, and aug-cc-pwCVnZ less its highest diffuse shell for the heavier p block, with core potentials from Cu on. The d block's outer cores and the heavier p block's d shells are correlated, and other cores are frozen. On 14 small reactions of ours, the local approximation was 0.014 eV (0.6% of their mean size) from canonical CCSD(T) on average, and at most 0.04 eV (3%), and bound every complex a little too weakly.", "charges_and_bond_orders": "Charges, Wiberg's bond orders (both in intrinsic atomic orbitals) and frontier levels are ωB97M-V's in SMD. Atoms are numbered by their lines in that point's own structure, and angles are in degrees.", "free_energies": "A free energy adds to each method's energy the zero-point and thermal terms of a rigid rotor and harmonic oscillator, with Grimme's free-rotor entropy for soft modes, at 1 mol/L. Each state is the lowest arrangement that was found for it, with no symmetry number or entropy of conformers, so values are for one bond. Changes of conformer and of hydrogen bonds, the moves of protons away from an intermediate's centre or within the reactants' and products' complexes, and a metal's uptake of water are all taken to be fast.", "barriers_and_rates": "The barrier is the largest rise in free energy along the path, from the separate reactants, their complex, or any intermediate that is reached before that rise's top. B3LYP-D4, with estimated thermal terms, judges which minima off the path are so reached. But where such a minimum seemed deep enough to raise the barrier, and its way in lay within about 30 kJ/mol of that top, ωB97M-V at 25 °C settles it for all methods. Every method's barrier is along the path that is lowest by ωB97M-V, which needn't be its own lowest. Rates are Eyring's, with no tunnelling or recrossing. The continuum is that of pure water at 25 °C at every temperature, which is a rough stand-in for a hot or concentrated bath, and its own entropy is counted in the energy. Bringing molecules together costs a gas's entropy here, so a barrier from the separate reactants probably grows too fast with temperature, by roughly 15 kJ/mol in 100 K, and these rates give no reliable activation energy."}, "known_errors": "These calculations missed their check against measurements, in every method. On 31 measured rates of molecules in water, ωB97M-V's barriers are 13 kJ/mol (17%) off on average, which is over a hundredfold in rate. It orders 49 of 53 clearly different pairs of molecules' rates rightly, but its differences are about as far off as the measured ones are large. Against 19 etch rates of Si, Ge and their compounds, each taken as one site's barrier, it's 27 kJ/mol (30%) off, and orders only 16 of 21 clear pairs rightly, so it doesn't predict selectivities. Its 22 activation energies are 30 kJ/mol (51%) too low on average. No molecule tested an oxidation, fluoride's attack on Si, or any bond of Si or Ge but Si–O, and nothing tested HfO₂, ZrO₂, a low-k film or any III–V compound but AlN. In our own tests, three new searches in place of the one, with an earlier and less thorough way of following them up, moved 102 barriers by 4 kJ/mol (6%) on average, 13 of them by over 10, and by at most 26. Converging and vibrating the structures again in a triple-zeta basis on every atom moved 21 smaller cases' barriers by 1.2 kJ/mol (1.4%) on average, and by at most 4. The forces leave out the grid's response. Adding it, on a finer grid, moved 34 structures' free energies by 0.3 kJ/mol on average (0.4% of a typical barrier), and by at most 3.", "separate_reactants": {"about": "The zero of every level is the cluster alone at 1 mol/L, and the etchant together with its waters at 1 mol/L, each in the continuum.", "cluster": {"centre": "Si3", "centre's_charge": 1.79, "centre's_neighbours": [{"atoms": "Si3–Cl4", "group": "Cl, which leaves", "length_ang": 2.071, "bond_order": 0.84, "charge": -0.37, "hydrogen_bonds_accepted": 0}, {"atoms": "Si3–O2", "group": "O(Si)", "length_ang": 1.607, "bond_order": 0.74, "charge": -1.01, "hydrogen_bonds_accepted": 0, "angle_from_the_leaving_atom": 108}, {"atoms": "Si3–O5", "group": "O(Si)", "length_ang": 1.607, "bond_order": 0.75, "charge": -1.01, "hydrogen_bonds_accepted": 0, "angle_from_the_leaving_atom": 108}, {"atoms": "Si3–O7", "group": "O(Si)", "length_ang": 1.606, "bond_order": 0.75, "charge": -1.01, "hydrogen_bonds_accepted": 0, "angle_from_the_leaving_atom": 109}], "highest_filled_eV": -11.166, "lowest_empty_eV": 0.632, "imaginary_modes_counted_as_real_per_cm": ["17i", "7i"]}, "etchant_with_its_waters": {"molecules": "F⁻ + 3 H₂O", "highest_filled_eV": -11.043, "imaginary_modes_counted_as_real_per_cm": ["44i"]}}, "mechanism": "associative: the centre takes a new group, and the bond breaks afterwards", "lowest_path_found": [{"point": "saddle 1", "what": "Between the two ends of its descents, Si3–F9 forms.", "unstable_mode_per_cm": "111i", "that_mode_mostly_changes": ["Si3–F9"], "free_energy_at_25_C_kJ_per_mol": {"ωB97M-V": 35.9, "PBE0-D3(BJ)": 47.8, "r²SCAN-D4": 35.7, "LC-ωPBE-D3(BJ)": 48.2, "ωB97M-V in C-PCM": 34.5}, "energy_without_thermal_terms_by_ωB97M-V_kJ_per_mol": -50.8, "centre": "Si3", "centre's_charge": 1.77, "centre's_neighbours": [{"atoms": "Si3–Cl8", "group": "Cl, which leaves", "length_ang": 2.134, "bond_order": 0.75, "charge": -0.44, "hydrogen_bonds_accepted": 0}, {"atoms": "Si3–O2", "group": "O(Si)", "length_ang": 1.618, "bond_order": 0.75, "charge": -1.0, "hydrogen_bonds_accepted": 0, "angle_from_the_leaving_atom": 99}, {"atoms": "Si3–O4", "group": "O(Si)", "length_ang": 1.622, "bond_order": 0.74, "charge": -1.01, "hydrogen_bonds_accepted": 0, "angle_from_the_leaving_atom": 99}, {"atoms": "Si3–O6", "group": "O(Si)", "length_ang": 1.619, "bond_order": 0.72, "charge": -1.01, "hydrogen_bonds_accepted": 0, "angle_from_the_leaving_atom": 101}, {"atoms": "Si3–F9", "group": "F", "length_ang": 2.339, "bond_order": 0.14, "charge": -0.65, "hydrogen_bonds_accepted": 2, "angle_from_the_leaving_atom": 177}]}, {"point": "intermediate 1", "what": "an adduct", "molecules": "Si₄H₉O₃ClF⁻ + 3 H₂O", "free_energy_at_25_C_kJ_per_mol": {"ωB97M-V": -3.9, "PBE0-D3(BJ)": 8.4, "r²SCAN-D4": -2.2, "LC-ωPBE-D3(BJ)": 10.6, "ωB97M-V in C-PCM": -9.2}, "energy_without_thermal_terms_by_ωB97M-V_kJ_per_mol": -85.6, "centre": "Si3", "centre's_charge": 1.82, "centre's_neighbours": [{"atoms": "Si3–Cl8", "group": "Cl, which leaves", "length_ang": 2.408, "bond_order": 0.47, "charge": -0.6, "hydrogen_bonds_accepted": 0}, {"atoms": "Si3–O2", "group": "O(Si)", "length_ang": 1.654, "bond_order": 0.68, "charge": -1.0, "hydrogen_bonds_accepted": 1, "angle_from_the_leaving_atom": 87}, {"atoms": "Si3–O4", "group": "O(Si)", "length_ang": 1.639, "bond_order": 0.71, "charge": -1.01, "hydrogen_bonds_accepted": 0, "angle_from_the_leaving_atom": 88}, {"atoms": "Si3–O6", "group": "O(Si)", "length_ang": 1.633, "bond_order": 0.72, "charge": -1.01, "hydrogen_bonds_accepted": 0, "angle_from_the_leaving_atom": 89}, {"atoms": "Si3–F9", "group": "F", "length_ang": 1.728, "bond_order": 0.47, "charge": -0.6, "hydrogen_bonds_accepted": 1, "angle_from_the_leaving_atom": 179}]}, {"point": "saddle 2", "what": "Between the two ends of its descents, Si3–Cl8 breaks.", "unstable_mode_per_cm": "89i", "that_mode_mostly_changes": ["Si3–Cl8"], "free_energy_at_25_C_kJ_per_mol": {"ωB97M-V": 6.8, "PBE0-D3(BJ)": 19.3, "r²SCAN-D4": 10.0, "LC-ωPBE-D3(BJ)": 25.2, "ωB97M-V in C-PCM": -6.4}, "energy_without_thermal_terms_by_ωB97M-V_kJ_per_mol": -71.9, "centre": "Si3", "centre's_charge": 1.88, "centre's_neighbours": [{"atoms": "Si3–Cl8", "group": "Cl, which leaves", "length_ang": 2.691, "bond_order": 0.29, "charge": -0.73, "hydrogen_bonds_accepted": 0}, {"atoms": "Si3–O2", "group": "O(Si)", "length_ang": 1.623, "bond_order": 0.73, "charge": -1.0, "hydrogen_bonds_accepted": 0, "angle_from_the_leaving_atom": 83}, {"atoms": "Si3–O4", "group": "O(Si)", "length_ang": 1.622, "bond_order": 0.74, "charge": -1.0, "hydrogen_bonds_accepted": 0, "angle_from_the_leaving_atom": 84}, {"atoms": "Si3–O6", "group": "O(Si)", "length_ang": 1.628, "bond_order": 0.72, "charge": -1.0, "hydrogen_bonds_accepted": 1, "angle_from_the_leaving_atom": 83}, {"atoms": "Si3–F9", "group": "F", "length_ang": 1.686, "bond_order": 0.51, "charge": -0.59, "hydrogen_bonds_accepted": 1, "angle_from_the_leaving_atom": 179}]}, {"point": "the products' complex", "molecules": "Si₄H₉O₃F + Cl⁻ + 3 H₂O", "free_energy_at_25_C_kJ_per_mol": {"ωB97M-V": -49.9, "PBE0-D3(BJ)": -39.9, "r²SCAN-D4": -47.4, "LC-ωPBE-D3(BJ)": -36.5, "ωB97M-V in C-PCM": -57.0}, "energy_without_thermal_terms_by_ωB97M-V_kJ_per_mol": -130.4, "centre": "Si3", "centre's_charge": 2.0, "centre's_neighbours": [{"atoms": "Si3–Cl8", "group": "Cl, which leaves", "length_ang": 3.502, "bond_order": 0.04, "charge": -0.73, "hydrogen_bonds_accepted": 2}, {"atoms": "Si3–O2", "group": "O(Si)", "length_ang": 1.605, "bond_order": 0.75, "charge": -1.01, "hydrogen_bonds_accepted": 0}, {"atoms": "Si3–O4", "group": "O(Si)", "length_ang": 1.607, "bond_order": 0.75, "charge": -1.01, "hydrogen_bonds_accepted": 0}, {"atoms": "Si3–O6", "group": "O(Si)", "length_ang": 1.608, "bond_order": 0.75, "charge": -1.01, "hydrogen_bonds_accepted": 0}, {"atoms": "Si3–F9", "group": "F", "length_ang": 1.613, "bond_order": 0.61, "charge": -0.59, "hydrogen_bonds_accepted": 0}]}], "barrier": {"at_25_C_kJ_per_mol": {"ωB97M-V": 35.9, "PBE0-D3(BJ)": 47.8, "r²SCAN-D4": 35.7, "LC-ωPBE-D3(BJ)": 48.2, "ωB97M-V in C-PCM": 34.5}, "range_over_the_methods_kJ_per_mol": 13.7, "that_range_as_percent_of_ωB97M-V's_barrier": 38, "by_ωB97M-V_it_runs": "from the separate reactants to saddle 1", "its_parts_by_ωB97M-V_kJ_per_mol": {"energy_in_a_vacuum": -123.2, "the_continuum": 72.5, "zero_point_energy": 16.5, "thermal_enthalpy": -6.5, "minus_T_times_entropy": 76.7}, "the_same_rise_by_the_structures'_B3LYP-D4_kJ_per_mol": 57.3}, "rates": [{"celsius": 25, "barrier_by_ωB97M-V_kJ_per_mol": 35.9, "log10_of_the_rate_per_second_with_1_mol_per_L_of_etchant": {"ωB97M-V": 6.5, "PBE0-D3(BJ)": 4.4, "r²SCAN-D4": 6.5, "LC-ωPBE-D3(BJ)": 4.3, "ωB97M-V in C-PCM": 6.7}, "log10_of_the_dilute_rate_constant_from_the_separate_reactants_by_ωB97M-V_L_per_mol_s": 6.5}, {"celsius": 80, "barrier_by_ωB97M-V_kJ_per_mol": 48.8, "log10_of_the_rate_per_second_with_1_mol_per_L_of_etchant": {"ωB97M-V": 5.7, "PBE0-D3(BJ)": 3.9, "r²SCAN-D4": 5.7, "LC-ωPBE-D3(BJ)": 3.8, "ωB97M-V in C-PCM": 5.9}}], "no_reactants'_complex": "By ωB97M-V at 25 °C, the lowest that was found lies above both the separate reactants and a saddle or held point that leads on from it, so it's left out, and the path starts from the separate reactants.", "net_reaction": {"about": "That bond's reaction with the neutral reagent, between separate molecules in the continuum with no explicit water, each at 1 mol/L but for water, which is pure. Against eight measured equilibria, ωB97M-V's net reactions are 28 kJ/mol (109%) too favourable for the four in which HF replaces a borate's OH, and 6 (47%) off on average for the rest. Against the NBS tables (Wagman et al., J. Phys. Chem. Ref. Data 11, Suppl. 2, 1982), ωB97M-V in SMD hydrates a lone HF 14 kJ/mol (43%) too weakly, and a water 4 kJ/mol (16%) too strongly, which by itself makes the side with HF too high.", "smiles": "F + [SiH3]O[Si](Cl)(O[SiH3])O[SiH3] >> Cl + F[Si](O[SiH3])(O[SiH3])O[SiH3]", "free_energy_at_25_C_kJ_per_mol": {"ωB97M-V": -41.6, "PBE0-D3(BJ)": -35.3, "r²SCAN-D4": -44.4, "LC-ωPBE-D3(BJ)": -37.8, "CCSD(T)": -42.4, "ωB97M-V in C-PCM": -45.1}, "energy_without_thermal_terms_by_ωB97M-V_kJ_per_mol": -39.8}, "starts_in_the_search": 9296, "series": ["Si–Cl, with OH or OSiH₃ on the centre, in which what changes is the number of OSiH₃ groups on the centre", "Si(OSiH₃)₃–Cl with each etchant"], "structures_ang": {"the separate cluster": ["Si -2.147 -0.123 1.710", "O -0.904 -0.178 0.624", "Si 0.536 0.230 0.038", "Cl 1.531 1.336 1.479", "O 0.398 1.128 -1.287", "Si -0.341 2.349 -2.125", "O 1.414 -1.072 -0.302", "Si 2.034 -2.541 0.139", "H -3.301 0.547 1.069", "H -2.501 -1.512 2.077", "H -1.717 0.632 2.909", "H 0.199 3.647 -1.661", "H -0.042 2.149 -3.559", "H -1.802 2.292 -1.888", "H 2.637 -3.148 -1.068", "H 3.063 -2.338 1.184", "H 0.944 -3.398 0.659"], "saddle 1": ["Si -0.615 2.173 -1.599", "O 0.888 2.184 -0.898", "Si 1.688 1.374 0.252", "O 1.224 1.529 1.799", "Si -0.048 1.055 2.751", "O 2.276 -0.068 -0.191", "Si 2.823 -1.515 0.372", "Cl 3.479 2.532 0.312", "F -0.338 0.205 0.229", "O -0.197 -1.893 -1.292", "O -2.964 -0.266 0.427", "O -2.882 -2.149 -1.716", "H -0.565 3.295 -2.573", "H -0.881 0.932 -2.354", "H -1.686 2.467 -0.625", "H -0.148 -0.414 2.876", "H -1.327 1.661 2.325", "H 0.285 1.600 4.093", "H 4.107 -1.308 1.085", "H 1.842 -2.114 1.306", "H 3.039 -2.404 -0.790", "H -0.199 -1.077 -0.720", "H -1.895 -2.129 -1.626", "H 0.304 -1.646 -2.083", "H -2.004 -0.043 0.393", "H -3.069 -0.930 -0.286", "H -3.138 -3.051 -1.469"], "intermediate 1": ["Si -2.022 -1.140 1.448", "O -0.714 -1.238 0.430", "Si 0.769 -0.507 0.420", "O 1.929 -1.013 1.461", "Si 2.440 -0.593 2.974", "O 1.108 0.580 -0.751", "Si 1.621 0.764 -2.303", "Cl 1.479 -2.259 -1.072", "F 0.233 0.739 1.491", "O -2.247 1.345 -2.127", "O -1.264 2.667 0.181", "O -1.717 -1.446 -2.214", "H -2.725 0.153 1.290", "H -2.930 -2.244 1.063", "H -1.592 -1.312 2.855", "H 2.941 0.802 2.996", "H 3.546 -1.515 3.322", "H 1.346 -0.743 3.963", "H 0.766 0.034 -3.265", "H 3.033 0.341 -2.456", "H 1.527 2.217 -2.590", "H -2.027 0.389 -2.113", "H -1.867 1.724 -1.306", "H -0.660 3.354 -0.139", "H -0.692 2.050 0.680", "H -1.256 -1.565 -1.359", "H -1.025 -1.584 -2.879"], "saddle 2": ["Si 1.230 -1.594 -2.783", "O 1.755 -0.876 -1.392", "Si 1.235 0.201 -0.294", "O 1.726 1.743 -0.401", "Si 1.163 3.182 -0.985", "O 0.710 -0.341 1.148", "Si 1.108 -1.446 2.321", "Cl 3.666 -0.200 0.787", "F -0.301 0.434 -0.949", "O -2.259 -1.472 -0.353", "O -3.651 -0.116 1.586", "O -1.384 1.396 2.237", "H 0.904 -0.567 -3.801", "H 0.031 -2.422 -2.513", "H 2.331 -2.453 -3.272", "H 0.878 3.071 -2.435", "H -0.069 3.584 -0.266", "H 2.226 4.188 -0.759", "H -0.195 -1.862 2.900", "H 1.919 -0.834 3.392", "H 1.773 -2.633 1.744", "H -2.740 -1.710 -1.159", "H -1.591 -0.820 -0.640", "H -3.233 -0.624 0.848", "H -4.338 0.420 1.163", "H -2.211 0.904 2.035", "H -0.682 0.848 1.843"], "the products' complex": ["Si -0.717 0.931 3.225", "O -1.634 1.120 1.866", "Si -2.029 0.921 0.324", "O -0.956 1.537 -0.702", "Si 0.541 2.198 -0.942", "O -2.448 -0.587 -0.045", "Si -2.549 -2.165 0.438", "Cl 0.849 -1.029 0.750", "F -3.367 1.797 0.111", "O 2.949 -1.071 -2.970", "O 0.245 -1.518 -2.272", "O 3.665 -0.265 -0.348", "H -1.371 1.749 4.276", "H -0.704 -0.484 3.653", "H 0.655 1.434 3.005", "H 1.237 2.390 0.348", "H 0.334 3.517 -1.588", "H 1.325 1.333 -1.844", "H -2.171 -2.294 1.863", "H -3.963 -2.579 0.267", "H -1.690 -3.011 -0.415", "H 1.990 -1.219 -2.818", "H 3.272 -0.760 -2.096", "H -0.370 -0.824 -2.555", "H 0.368 -1.359 -1.305", "H 3.759 0.697 -0.279", "H 2.781 -0.459 0.052"]}, "run_times": ["search by a learned potential (OrbMol-v2) plus a model of solvation (27 atoms): 977 s on 32 vCPUs (AMD EPYC).", "convergence of saddles, with the descents to their ends, by B3LYP-D4 in C-PCM water, in PySCF, 3 runs (27 atoms): 791 to 1,129 s each on 16 vCPUs (AMD EPYC).", "relaxation of the lowest candidates by B3LYP-D4 in C-PCM water, in PySCF, 3 runs (27 atoms): 407 to 509 s each on 16 vCPUs (AMD EPYC).", "vibrations by B3LYP-D4 in C-PCM water, in PySCF, 5 runs (27 atoms): 532 to 745 s each on 32 vCPUs (AMD EPYC, Intel Xeon).", "def2-TZVPD single points in PySCF, in four functionals in SMD water, and in ωB97M-V also in C-PCM and a vacuum, 6 runs (27 atoms): 553 to 922 s each on 8 vCPUs (AMD EPYC, Intel Xeon).", "search by a learned potential (OrbMol-v2) plus a model of solvation, 3 runs (10 to 17 atoms): 170 to 243 s each on 16 vCPUs (AMD EPYC, Intel Xeon).", "relaxation of the lowest candidates by B3LYP-D4 in C-PCM water, in PySCF, 2 runs (17 atoms): 188 to 213 s each on 8 vCPUs (AMD EPYC).", "vibrations by B3LYP-D4 in C-PCM water, in PySCF, 2 runs (17 atoms): 227 to 233 s each on 16 vCPUs (AMD EPYC).", "relaxation of the lowest candidates by B3LYP-D4 in C-PCM water, in PySCF, 3 runs (2 to 10 atoms): 12 to 149 s each on 4 vCPUs (AMD EPYC, Intel Xeon).", "vibrations by B3LYP-D4 in C-PCM water, in PySCF, 3 runs (2 to 10 atoms): 7 to 75 s each on 4 vCPUs (AMD EPYC, Intel Xeon).", "search by a learned potential (OrbMol-v2) plus a model of solvation, 2 runs (2 atoms): 9 to 11 s each on 4 vCPUs (AMD EPYC).", "def2-TZVPD single points in PySCF, in four functionals in SMD water, and in ωB97M-V also in C-PCM and a vacuum, 5 runs (2 to 17 atoms): 9 to 267 s each on 4 vCPUs (AMD EPYC, Intel Xeon)."]}